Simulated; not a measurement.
{"title": "The resistivity that dilute Pd adds to RuAl", "method": "Plane-wave PAW DFT in our DFT code, at 570 eV with a Fermi–Dirac smearing of 0.1 eV. In a small cell of 64 sites, r²SCAN relaxed each defect from one or more shaken starts with no symmetry, and the lowest end was searched for lower electronic and magnetic states in each functional but LAK, which is run without spin, and only where r²SCAN finds no moment. A moment that gains under 0.01 eV is dropped. That form, and up to two within 0.2 eV of it, were then relaxed with their symmetry held in a large cell of 216 sites at the crystal's own lattice, which chose between them. The resistivity is that of a lone defect in the infinite metal, to all orders in the large cell's self-consistent potential (on 4×4×4 k-points), and is averaged over its equivalent sites and orientations. One at.% is one defect for each 100 of the crystal's atoms. PBEsol, RPBE and LAK take the same structure, scaled to their own volume of the crystal. It's the cold, dilute limit, with no phonons, clusters or Kondo effect, and with no spin–orbit coupling unless that is named.", "our tests": "In our r²SCAN tests on about ten symmetric defects in six good metals, a denser mesh or a smearing of 0.04 eV changed the resistivity by at most 2%, and a cell of half the size by at most 4% (or 5% for one very weak scatterer). On 28 impurities' places, about twice as many fresh starts of the same kinds found nothing lower by more than about 0.01 eV, but other kinds of start often did. The functionals' spread is no bound on the error. Where H, B, C, N, O, F, P, S, Cl or Ar stands for a host atom, it was also searched from farther off that site. That found a lower form or pair at about one site in five, as their records say. Other guests had that search only in a few roomy hosts. About 600 of the searched sites also had a wider search in VASP, which led to a still lower form or pair at about 4% of them, so some of the rest probably have one too.", "lab check": "This method passed its lab check on elemental metals. The main method differed from the measured residual resistivities of 67 solutes and vacancies, in 12 elemental metals, by 30% on average, where our limit for passing is 35%. The 6 vacancies were off by a factor of 1.6 on average (5 too high), and the 12 solutes in cobalt by a factor of 1.6 on average (11 too low). The worst was a magnetic solute, too low by a factor of 4.9 in r²SCAN, but within a quarter in three other functionals. The main method differed from 6 less certain values, among them Ru's only two, by a factor of 2.3 on average. We found no measurement for Rh, Ir or a compound.", "host": {"formula": "RuAl", "structure": "CsCl type", "space group": "Pm-3m (221)", "a, b and c in r²SCAN, Å": [2.984, 2.984, 2.984]}, "defects": [{"defect": "Pd on the Ru site", "the added resistivity in the dilute limit, in µΩ·cm per at.%, as a mean over directions": {"r²SCAN": 1.98, "PBEsol": 1.92, "RPBE": 2.05, "LAK": 2.16}, "the methods' range, as % of their mean": 12, "that resistivity from the small cell, in r²SCAN": {"relaxed": 1.85, "with the host's atoms left on their sites": 1.95}, "the relaxed defect, in r²SCAN": {"nearest atoms' distances from it, Å (and those of their sites in the perfect crystal)": ["8 Al at 2.63 (2.58)", "6 Ru at 2.96 (2.98)"], "largest move of a host atom, Å": 0.05, "swelling of the crystal at a fixed number of sites, Å³, from the stress": 1.0, "Bader charge, e": -1.57, "host atoms' median Bader charges, e": {"Ru": -2.11, "Al": 2.12}}, "search": {"starts": 1}}, {"defect": "Pd on the Al site", "the added resistivity in the dilute limit, in µΩ·cm per at.%, as a mean over directions": {"r²SCAN": 7.28, "PBEsol": 7.26, "RPBE": 7.43, "LAK": 7.4}, "the methods' range, as % of their mean": 2, "that resistivity from the small cell, in r²SCAN": {"relaxed": 7.22, "with the host's atoms left on their sites": 7.12}, "the relaxed defect, in r²SCAN": {"nearest atoms' distances from it, Å (and those of their sites in the perfect crystal)": ["8 Ru at 2.61 (2.58)", "6 Al at 2.98 (2.98)"], "largest move of a host atom, Å": 0.03, "swelling of the crystal at a fixed number of sites, Å³, from the stress": 2.7, "Bader charge, e": -0.32, "host atoms' median Bader charges, e": {"Ru": -2.11, "Al": 2.12}}, "search": {"starts": 1}, "doubts": ["Some of these results are doubtful; see the notes after them."], "notes_on_the_results": {"doubts": ["In r²SCAN it lies 1.4 eV above two separate defects, Pd on the Ru site and Ru on the Al site, so it's probably only metastable against parting into those."]}}], "where it sits": {"about": "Each place's energy over the lowest one's, in eV, with any host atom that it replaces returned to the crystal. Vibrations are left out, and this doesn't say how much dissolves. The energies depend on the host's chemical potentials, and are given at the two outer bounds, where one of its own point defects costs nothing. A compound that forms a second phase first can stop an eV or more short of either. A functional is left out if those defects lack it, or if in it they would form by themselves. A place that is lowest at both bounds is lowest at any composition, and otherwise these don't settle it.", "at the bound that is rich in Ru": {"on the Ru site": {"r²SCAN": 0.0, "PBEsol": 0.0, "RPBE": 0.0}, "on the Al site": {"r²SCAN": 1.42, "PBEsol": 0.99, "RPBE": 1.05}}, "at the bound that is rich in Al": {"on the Ru site": {"r²SCAN": 0.0, "PBEsol": 0.0, "RPBE": 0.0}, "on the Al site": {"r²SCAN": 3.32, "PBEsol": 3.26, "RPBE": 3.14}}, "halfway between those": {"on the Ru site": {"r²SCAN": 0.0, "PBEsol": 0.0, "RPBE": 0.0}, "on the Al site": {"r²SCAN": 2.37, "PBEsol": 2.12, "RPBE": 2.09}}}, "series": ["The resistivity of Pd in place of an atom in conductors for wiring", "The resistivity of foreign atoms on the Ru site of RuAl", "The resistivity of foreign atoms on the Al site of RuAl"], "structures, in r²SCAN": {"crystal": {"primitive vectors, Å": [[2.9836, 0.0, 0.0], [0.0, 2.9836, 0.0], [0.0, 0.0, 2.9836]], "atoms, Å": ["Ru 0 0 0", "Al 1.4918 1.4918 1.4918"], "supercell, in primitive vectors": [[3, 3, 3], [-3, 3, -3], [-3, -3, 3]]}, "Pd on the Ru site": {"place in the crystal, Å": [0.0, 0.0, 0.0], "nearest atoms, from there": ["Pd 0 0 0", "Al 1.521 -1.521 -1.521", "Al -1.521 1.521 1.521", "Al 1.521 1.521 1.521", "Al 1.521 1.521 -1.521", "Al 1.521 -1.521 1.521", "Al -1.521 -1.521 -1.521", "Al -1.521 -1.521 1.521", "Al -1.521 1.521 -1.521", "Ru 2.962 0 0", "Ru -2.962 0 0", "Ru 0 0 2.962", "Ru 0 0 -2.962", "Ru 0 2.962 0", "Ru 0 -2.962 0", "Ru 0 2.986 -2.986", "Ru 0 -2.986 2.986", "Ru 0 -2.986 -2.986", "Ru 2.986 2.986 0", "Ru 2.986 -2.986 0", "Ru 2.986 0 2.986", "Ru 2.986 0 -2.986", "Ru -2.986 0 2.986", "Ru -2.986 2.986 0", "Ru 0 2.986 2.986", "Ru -2.986 -2.986 0", "Ru -2.986 0 -2.986"]}, "Pd on the Al site": {"place in the crystal, Å": [1.492, 1.492, 1.492], "nearest atoms, from there": ["Pd 0 0 0", "Ru 1.506 -1.506 -1.506", "Ru 1.506 1.506 -1.506", "Ru 1.506 -1.506 1.506", "Ru -1.506 -1.506 -1.506", "Ru -1.506 -1.506 1.506", "Ru -1.506 1.506 -1.506", "Ru -1.506 1.506 1.506", "Ru 1.506 1.506 1.506", "Al 2.979 0 0", "Al -2.979 0 0", "Al 0 0 2.979", "Al 0 0 -2.979", "Al 0 2.979 0", "Al 0 -2.979 0", "Al 0 2.99 -2.99", "Al 0 -2.99 2.99", "Al 0 -2.99 -2.99", "Al 2.99 2.99 0", "Al 2.99 -2.99 0", "Al 2.99 0 2.99", "Al 2.99 0 -2.99", "Al -2.99 0 2.99", "Al -2.99 2.99 0", "Al 0 2.99 2.99", "Al -2.99 -2.99 0", "Al -2.99 0 -2.99"]}}, "run_times": ["r²SCAN relaxation of the perfect crystal in our DFT code (2 atoms): 7 s on 8 vCPUs (AMD EPYC).", "r²SCAN relaxations from several starts, without symmetry, in our DFT code, 2 runs (64 atoms): 293 to 621 s each on 16 vCPUs (AMD EPYC 9755, AMD EPYC 9R45).", "r²SCAN search for lower electronic states in our DFT code, 2 runs (64 atoms): 190 to 198 s each on 16 vCPUs (AMD EPYC).", "PBEsol stresses of the perfect crystal, for its volume, in our DFT code (2 atoms): 9 s on 8 vCPUs (AMD EPYC).", "PBEsol search for lower electronic states in our DFT code, 2 runs (64 atoms): 61 to 137 s each on 16 vCPUs (AMD EPYC, Intel Xeon).", "RPBE stresses of the perfect crystal, for its volume, in our DFT code (2 atoms): 11 s on 8 vCPUs (AMD EPYC).", "RPBE search for lower electronic states in our DFT code, 2 runs (64 atoms): 82 to 112 s each on 16 vCPUs (AMD EPYC, Intel Xeon).", "r²SCAN relaxation in our DFT code, 2 runs (216 atoms): 104 to 148 s each on 16 vCPUs (Intel Xeon 6975P-C).", "r²SCAN residual resistivity in our DFT code, 6 runs (64 to 216 atoms): 27 to 582 s each on 16 vCPUs (AMD EPYC, AMD EPYC 9755, Intel Xeon 6975P-C).", "PBEsol residual resistivity in our DFT code, 2 runs (216 atoms): 177 to 459 s each on 16 vCPUs (AMD EPYC, Intel Xeon).", "RPBE residual resistivity in our DFT code, 2 runs (216 atoms): 372 to 513 s each on 16 vCPUs (AMD EPYC 9755, Intel Xeon).", "LAK stresses of the perfect crystal, for its volume, in our DFT code (2 atoms): 10 s on 8 vCPUs (AMD EPYC).", "LAK residual resistivity in our DFT code, 2 runs (216 atoms): 284 to 469 s each on 16 vCPUs (AMD EPYC, Intel Xeon 6975P-C).", "r²SCAN single point on the perfect supercell in our DFT code, 2 runs (64 to 216 atoms): 7 to 30 s each on 16 vCPUs (AMD EPYC).", "PBEsol single point on the perfect supercell in our DFT code (216 atoms): 22 s on 16 vCPUs (AMD EPYC).", "RPBE single point on the perfect supercell in our DFT code (216 atoms): 27 s on 16 vCPUs (AMD EPYC).", "r²SCAN stresses of the perfect crystal, for its volume, in our DFT code (2 atoms): 10 s on 8 vCPUs (AMD EPYC)."]}